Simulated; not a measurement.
{"formula": "FeAuSb6", "space_group": "C2/m", "property": "Mössbauer parameters", "of": {"nucleus": "197Au"}, "method": {"name": "r²SCAN+rVV10", "program": "dft", "known_error": "Those of linear gold(I) were 11 to 38% too small, and those of square-planar gold(III) up to 1.9 mm/s off, most of all where the measured one is near zero. These runs use the DFT code's usual PAW data, as the ground state did."}, "notes": ["The hyperfine field rests on the calculated magnetic order, leaves out its orbital and dipolar parts, which can be as large, and isn't given as a value. It has hardly been tested at this nucleus, and may be several times off.", "Spin–orbit coupling is left out, which can move the gradients at and beside Au and Sb. In our tests it moved some heavy elements' by next to nothing, and Bi's in Bi₂Se₃ by over half.", "The gradients are those of the magnetic state, whose order, uneven filling of the orbitals or slight distortion can give a site a gradient or an asymmetry that the structure's symmetry forbids.", "The line was fitted to shifts from −1.47 to +2.45 mm/s, so one outside that range may be further off.", "The remaining notes are on the crystal's structure and ground state.", "r²SCAN puts the magnetic metals Cr, Fe and Co too low in energy beside many of their compounds, so one that has been made can seem unstable, most of all where that element is among its competing phases.", "r²SCAN+rVV10 can give a metal moments that are too large, or that the real one lacks, and can choose the wrong order."], "values": {"sites": {"Au": {"isomer_shift_mm_per_s": null, "quadrupole_splitting_mm_per_s": 0.3, "Vzz_1e21_V_per_m2": 2.77, "asymmetry": 0.16, "Vzz_axis": "towards a neighbouring Sb", "contact_hyperfine_field_T": null}}}, "structure": {"cell": {"a": 13.159, "b": 9.282, "c": 9.353, "beta": 134.4}, "sites": [["Fe", "4e", 0.25, 0.25, 0], ["Au", "4f", 0.25, 0.25, 0.5], ["Sb", "4i", 0.1421, 0, 0.2915], ["Sb", "4i", 0.1766, 0, 0.0185], ["Sb", "8j", 0.0156, 0.3449, 0.8577], ["Sb", "8j", 0.1533, 0.1599, 0.6694]], "relaxed_in": "r²SCAN+rVV10", "starting_structure": "a calculated one from the Alexandria database"}, "ground_state": {"method": "r²SCAN+rVV10", "program": "dft", "energy_above_hull_meV_per_atom": 42, "magnetic_order": "ferromagnetic"}, "notes_on_the_results": {"notes": ["The parameters are for atoms at rest. Velocities are for the γ ray of 77.3 keV. The splitting has the sign of eQVzz, for the ground level's tabulated quadrupole moment Q of +547 mb (Stone, IAEA, INDC(NDS)-0833, 2021).", "At Au the isomer shift comes out as +2.51 mm/s.", "At Au the calculation gives a contact hyperfine field of −11.1 T, counted as positive along the crystal's net spin moment.", "By Löwdin's projections in the DFT code, Au's d orbitals hold 9.53 electrons, and dxy + dx²−y² − (dxz + dyz)/2 − dz² is −0.01, with z along the axis of Vzz. These counts move charge from anions to cations, so they compare only between sites with like neighbours, and to about 0.03 electron. A positive imbalance makes Vzz more positive, but uneven p orbitals, which aren't counted, often outweigh it.", "The isomer shift is against a source in Pt, from the density at the nucleus by a straight line that is fitted to the measured shifts of 12 sites. It misses those by nearly a fifth of their range, so the shift isn't given as a value."]}, "run_times": {"this_property": ["r²SCAN+rVV10 single point with electric field gradients (16 atoms, 500 k-points, spin-polarised): 3.2 min on 16 vCPUs (Intel Xeon).", "r²SCAN+rVV10 single point with electric field gradients on a coarser k-mesh as a check (16 atoms, 6×6×6 k-mesh, spin-polarised): 93 s on 16 vCPUs (Intel Xeon).", "r²SCAN+rVV10 single point (16 atoms, 6×6×6 k-mesh, spin-polarised): 2.9 min on 16 vCPUs (AMD EPYC).", "Together these used 2.0 vCPU-hours."]}}